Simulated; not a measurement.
{"formula": "Sr2PrCu2GaO7", "space_group": "Ima2", "property": "effective masses", "method": {"name": "r²SCAN without spin–orbit coupling or phonons, as the bare bands' conductivity masses, averaged over each edge's carriers at 300 K", "program": "Our DFT code and BoltzTraP2 26.3.1", "known_error": "We have no test on magnets, whose masses depend strongly on the functional."}, "notes": ["A carrier's mass is the harmonic mean over directions.", "The distance to the next band is the least at one k-point, among the states within 0.1 eV of the edge.", "Real 4f levels, which are left out, can lie within the gap, and then take the place of a band edge.", "The moments are held in their order, which a real crystal may have lost at 300 K. Another order, even of nearly the same energy, can halve or double a heavy mass.", "Values are capped at 50 mₑ. A heavier mass is only rough, and the interpolation's noise can make it far too light.", "Coordinates of k are in the reciprocal axes of the conventional cell.", "The remaining notes are on the crystal's structure and ground state.", "Pr is calculated as trivalent, with its 4f electrons held in the core, so their moment and levels are left out. Its PAW file is pslibrary's, regenerated with an added f projector that was set by agreement with VASP.", "Pr's filled 4f level can really lie above the anions' bands, and narrow the gap greatly.", "r²SCAN can choose the wrong magnetic order, or give one to a crystal that really has none."], "caution": "Some of these results are doubtful; see the notes after them.", "values": {"electron_mass_mₑ": 0.98, "electron_masses_by_direction_mₑ": {"along c": 0.66, "along b": 0.66, "along a": 39}, "electron_density_of_states_mass_mₑ": 1.9, "effective_density_of_conduction_states_at_300_K_per_cm3": 6.6e+19, "conduction_bottom_at": "zone-boundary point k = (0, 0.5, 0.5)", "distance_to_the_next_conduction_band_of_its_spin_eV": 0.02, "hole_mass_mₑ": 0.62, "hole_masses_by_direction_mₑ": {"along b": 0.34, "along c": 0.52, "along a": "over 50"}, "hole_density_of_states_mass_mₑ": 2.2, "effective_density_of_valence_states_at_300_K_per_cm3": 8.3e+19, "valence_top_at": "zone-boundary point k = (0.5, 0.5, 0)", "distance_to_the_next_valence_band_of_its_spin_eV": 0.0}, "structure": {"cell": {"a": 23.065, "b": 5.551, "c": 5.438}, "sites": [["Sr", "8c", 0.1528, 0.0178, 0], ["Pr", "4a", 0, 0, 0.0035], ["Cu", "8c", 0.0768, 0.5011, 0.0039], ["Ga", "4b", 0.25, 0.5707, 0.9645], ["O", "4b", 0.25, 0.6247, 0.6198], ["O", "8c", 0.0671, 0.2481, 0.2525], ["O", "8c", 0.0696, 0.7503, 0.7545], ["O", "8c", 0.1774, 0.0468, 0.5282]], "relaxed_in": "r²SCAN", "starting_structure": "a calculated one from the Materials Project"}, "ground_state": {"method": "r²SCAN", "program": "our DFT code", "energy_above_hull_meV_per_atom": 0, "magnetic_order_without_4f_moments": "antiferromagnetic"}, "notes_on_the_results": {"notes": ["Holes, whose edge lies at the zone-boundary point k = (0.5, 0.5, 0): 0.34 mₑ along b, 0.52 along c and over 930 along a, with a harmonic mean of 0.62. Their density-of-states mass, with all bands and valleys, is 2.22 mₑ. Two bands of one spin meet at the edge.", "The gap of these bands, 0.42 eV, is well under HSE06's, 2.67, but HSE06 can overstate the gaps of such compounds, so either may be the nearer.", "The remaining notes are on the crystal's structure and ground state.", "Without a U, the gap in r²SCAN of a compound with moments on an open d shell can be several times too narrow."]}, "run_times": {"this_property": ["Our DFT code, r²SCAN single point with band energies, 7 runs (26 atoms, 147 k-points, spin-polarised): from 55 s (bands at 1 k-point) to 4.4 min (bands at 286 k-points) on 16 vCPUs (AMD EPYC), summing to 21 min.", "BoltzTraP2, band interpolation and Boltzmann transport (26 atoms, 8 bands, 839 irreducible k-points): 23 s on 4 vCPUs (Intel Xeon).", "Together these used 5.7 vCPU-hours."]}}